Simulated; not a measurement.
{"formula": "Sr2Co2O5", "space_group": "Ima2", "property": "relaxed structure and ground state", "method": {"name": "rev-vdW-DF2", "program": "VASP 6.6.1", "in_general": "The crystal is relaxed with density functional theory in VASP, a plane-wave PAW code, using rev-vdW-DF2, a nonlocal van der Waals functional, with spin. DFT starts from a learned potential's guess (PET-MAD or PET-OMat) where that lies near the starting structure, and from the starting structure too where the guess goes far. A few collinear magnetic orders are tried wherever a moment survives, and the relaxation keeps the starting symmetry unless such an order lowers it. All this is at 0 K, for perfectly ordered crystals, without zero-point energy, spin–orbit coupling or a Hubbard U. VASP gives the energies, forces and stresses, and our own optimiser moves the atoms and the cell, with the stress corrected for the finite cutoff.", "caveats": ["This functional's exchange is a GGA's, which makes a magnetic insulator's gap far too narrow, or closes it. In our test rev-vdW-DF2 gave NiCl₂ 1.0 eV, where HSE06 gave 4.2.", "The ground state's runs didn't search the filling of the open d or f shell, so a state of lower energy, perhaps with a gap, may have been missed."]}, "notes": ["This functional's exchange is a GGA's, which makes a magnetic insulator's gap far too narrow, or closes it. In our test rev-vdW-DF2 gave NiCl₂ 1.0 eV, where HSE06 gave 4.2."], "structure": {"cell": {"a": 16.232, "b": 5.394, "c": 5.325}, "sites": [["Sr", "8c", 0.1104, 0.0076, 0], ["Co", "4a", 0, 0, 0.4973], ["Co", "4b", 0.25, 0.5648, 0.0383], ["O", "4b", 0.25, 0.608, 0.3967], ["O", "8c", 0.0032, 0.7488, 0.2491], ["O", "8c", 0.1425, 0.0224, 0.49]], "relaxed_in": "rev-vdW-DF2", "starting_structure": "a measured one from the Crystallography Open Database", "before_relaxation": {"space_group": "Ima2", "cell": {"a": 15.778, "b": 5.574, "c": 5.47}, "sites": [["Sr", "8c", 0.1116, 0.0102, 0], ["Co", "4a", 0, 0, 0.496], ["Co", "4b", 0.25, 0.563, 0.02], ["O", "4b", 0.25, 0.6284, 0.372], ["O", "8c", 0.0055, 0.7456, 0.249], ["O", "8c", 0.1425, 0.0376, 0.504]]}}, "values": {"volume_Å3_per_atom": 12.95, "density_g_per_cm3": 5.32, "formation_energy_eV_per_atom": -1.979, "band_gap_eV": 0.0, "magnetic_order": "ferrimagnetic", "net_spin_moment_μB_per_formula_unit": 1.17, "largest_atomic_spin_moment_μB": 2.44}, "measured": ["Measured at an unlisted temperature: a = 15.778 Å, b = 5.574 Å and c = 5.470 Å (Solid State Sciences 10, 1924, 2008; COD 1528661). The relaxed volume is 3.1% smaller. In the measured cell, the relaxed fractional coordinates put every atom within 0.17 Å of its measured place."], "notes_on_the_results": {"notes": ["Relaxed Sr₂Co₂O₅: space group Ima2, 18 atoms in the primitive cell, 12.95 Å³ per atom, 5.32 g/cm³", "Neighbours: Sr has 9 O at 2.41 to 2.91 Å. Co1 has 6 O (2 at 1.89, 2 at 1.90 and 2 at 2.32 Å) [CoO₆ octahedron, uneven bonds]. Co2 has 4 O (2 at 1.83 and 2 at 1.92 Å) [CoO₄, with angles of 100, 106 and 146°]. O1 has 2 Co at 1.92 Å (120° apart) and 2 Sr at 2.41 Å. O2 has 2 Co at 1.89 and 1.90 Å (177° apart) and 4 Sr (1 at 2.59, 1 at 2.60 and 2 at 2.62 Å). O3 has 2 Co at 1.83 and 2.32 Å (160° apart) and 4 Sr at 2.59 to 2.91 Å. The shortest Sr–Co distance is 3.20 Å, Co–Co 3.33 Å and Sr–Sr 3.58 Å.", "Formation energy: −1.979 eV per atom, from fcc Sr (space group Fm-3m), ferromagnetic hcp Co (space group P6_3/mmc) and O₂ molecules.", "Magnetism: ferrimagnetic, with a net moment of 1.17 μB per formula unit (μ₀M = 0.117 T). Spins are parallel out to 3.79 Å, and opposed in all of the Co1–Co2 pairs at 4.08 Å and in none of the Co2–Co2 pairs at 4.32 Å. The pairs that O bridges at over 140° are Co–O–Co at 3.79 Å (177°), all parallel; and Co–O–Co at 4.08 Å (160°), all opposed. The moments within atomic spheres, whose radii are about 0.4 of each atom's shortest bond and so grow with it, are Co1 −1.95, Co2 2.44, O1 0.35, O2 −0.15, O3 0.20 μB.", "This is the lowest state found from 11 collinear starts. On the structure relaxed from parallel spins, rougher runs with fewer k-points give the states these energies in meV per Co, by the share of pairs that are opposed: this order (none of Co2–Co2 at 3.35 Å, none of Co1–Co1 at 3.79 Å and all of Co1–Co2 at 4.07 Å), −92; all of Co2–Co2 at 3.35 Å, none of Co1–Co1 at 3.79 Å and half of Co1–Co2 at 4.07 Å, −71; none of Co2–Co2 at 3.35 Å, none of Co1–Co1 at 3.79 Å and half of Co1–Co2 at 4.07 Å, −46; parallel, 0; all of Co2–Co2 at 3.35 Å, all of Co1–Co1 at 3.79 Å and all of Co1–Co2 at 4.07 Å, +30. With each relaxed and with the full k-points, this state lies 96 meV per Co below parallel spins. The list leaves out further states, from −27 up.", "Band gap (rev-vdW-DF2): none, so it is a metal. The density of states at the Fermi level, averaged over about 0.1 eV, is 0.37 per eV per atom. Its spin polarisation is 59%, in favour of the majority spin."]}, "run_times": {"this_calculation": ["VASP, rev-vdW-DF2 single point, 14 runs: from 84 s (18 atoms, 24 k-points, spin-polarised, light settings) to 15 min (36 atoms, 32 k-points, spin-polarised, light settings) on 32 vCPUs, summing to 90 min.", "The learned potential PET-OMat, finite-difference Hessian to precondition DFT's relaxation, 2 runs (18 atoms): 8 to 11 s each on 4 vCPUs (Intel Xeon).", "VASP, rev-vdW-DF2 relaxation, 2 runs (18 atoms, 120 k-points, spin-polarised): 19 min (6 steps) and 20 min (4 steps) on 32 vCPUs (AMD EPYC).", "VASP, rev-vdW-DF2 single point with band energies (18 atoms, 192 k-points, bands at 106 k-points, spin-polarised): 8.7 min on 32 vCPUs (AMD EPYC).", "Together these used 73 vCPU-hours."]}}